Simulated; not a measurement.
{"formula": "Ru6AlSi5", "space_group": "Immm", "property": "relaxed structure and formation energy", "method": {"name": "r²SCAN", "program": "dft", "known_error": "On alloys and other crystals with few anions or none in our tests, it missed measured formation enthalpies by 0.05 eV per atom and volumes by 1.5% on average. Its competing phases and elements may have used any of our builds. Put on one zero, their energies agreed within 0.13 meV per atom in nine of ten, but about one magnetic run in fifty ended in another state."}, "notes": ["A learned potential took the relaxation's first steps, and DFT finished it. No distortion of lower symmetry was looked for, except any that an order of spins or orbitals brings, so the crystal may be unstable against one.", "The hull is built from a list of measured and predicted phases of these elements, in the same method. Most of those were relaxed by a learned potential and then loosely by DFT, which in a few left the potential's cell as it was.", "In our tests the cohesive energies of 22 transition metals missed by 0.4 eV per atom on average, and a compound carries its elements' errors in proportion.", "The states at the Fermi level are averaged over about 0.1 eV.", "A label such as Ru1 counts that element's sites, in the structure's order.", "The formation energy is relative to hcp Ru, fcc Al and diamond Si.", "Our list of phases has no other structure of this formula, so none was compared."], "structure": {"cell": {"a": 4.126, "b": 5.841, "c": 12.381}, "sites": [["Ru", "4g", 0, 0.2567, 0], ["Ru", "8l", 0, 0.2466, 0.3308], ["Al", "2b", 0, 0.5, 0.5], ["Si", "2c", 0.5, 0.5, 0], ["Si", "4i", 0, 0, 0.163], ["Si", "4j", 0.5, 0, 0.3325]], "relaxed_in": "r²SCAN", "before_relaxation": {"source": "a guess, made by putting other elements into another crystal's structure, and relaxing or resizing it with learned potentials", "space_group": "Immm", "cell": {"a": 4.13, "b": 5.844, "c": 12.392}, "sites": [["Ru", "4g", 0, 0.2571, 0], ["Ru", "8l", 0, 0.2464, 0.3306], ["Al", "2b", 0, 0.5, 0.5], ["Si", "2c", 0.5, 0.5, 0], ["Si", "4i", 0, 0, 0.1627], ["Si", "4j", 0.5, 0, 0.3325]]}}, "values": {"formation_energy_eV_per_atom": -0.71, "energy_above_hull_meV_per_atom": 0, "cohesive_energy_eV_per_atom": 6.1, "band_gap_eV": 0.0, "states_at_fermi_level_per_eV_per_atom": 0.16, "unenhanced_sommerfeld_coefficient_mJ_per_K2_per_mol_of_atoms": 0.37, "density_g_per_cm3": 8.61, "volume_Å3_per_atom": 12.43, "magnetic_order": "none", "dimensions_of_bonding": 3, "is_polar": false, "nearest_neighbours_Å": {"Ru–Si": 2.5, "Ru–Al": 2.55}, "neighbours": {"Ru1": "6 Si (2 at 2.50 and 4 at 2.51 Å), 2 Al at 2.55 Å and 6 Ru (1 at 2.84, 4 at 2.94 and 1 at 3.00 Å)", "Ru2": "7 Si at 2.51 to 2.54 Å, 1 Al at 2.57 Å and 6 Ru at 2.87 to 2.96 Å", "Al": "8 Ru (4 at 2.55 and 4 at 2.57 Å) and 6 Si (4 at 2.89 and 2 at 2.92 Å)", "Si1": "8 Ru (4 at 2.50 and 4 at 2.54 Å), 2 Al at 2.92 Å and 4 Si at 2.93 Å", "Si2": "8 Ru (2 at 2.51, 2 at 2.53 and 4 at 2.54 Å), 2 Al at 2.89 Å and 4 Si (2 at 2.92 and 2 at 2.94 Å)", "Si3": "8 Ru (4 at 2.51 and 4 at 2.52 Å) and 6 Si (2 at 2.92, 2 at 2.93 and 2 at 2.94 Å)"}, "lowest_mixture_of_other_formulas": [{"formula": "Ru4AlSi3", "space_group": "R-3m", "share_of_atoms": 0.667, "formation_energy_eV_per_atom": -0.733, "structure_is_from": "our own calculations"}, {"formula": "RuSi", "space_group": "P2_13", "share_of_atoms": 0.333, "formation_energy_eV_per_atom": -0.66, "structure_is_from": "the Materials Project"}], "energy_above_that_mixture_meV_per_atom": -1}, "notes_on_the_results": {"notes": ["The relaxed crystal is itself among the listed phases, one built by analogy with a form of Hf₅Ru₆Al.", "No lower state came from starting with parallel spins."]}, "run_times": {"relaxation_and_ground_state": ["The learned potential PET-MAD, first guess at the structure, which DFT may not use (12 atoms): 10 s on 4 vCPUs (AMD EPYC).", "r²SCAN single point, 5 runs (12 atoms): from 8 s (192 k-points, light settings) to 16 s (576 k-points) on 4 vCPUs (AMD EPYC), summing to 62 s.", "r²SCAN relaxation (12 atoms, 243 k-points, 5 steps): 8 s on 16 vCPUs (AMD EPYC).", "r²SCAN single point with band energies (12 atoms, 320 k-points, bands at 249 k-points): 13 s on 16 vCPUs (AMD EPYC).", "Together these used 10 vCPU-minutes."]}}